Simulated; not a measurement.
{"formula": "Ti4AuZnN2", "space_group": "P-6m2", "property": "plasma frequency and Fermi velocity", "method": {"name": "r²SCAN", "program": "The DFT code and BoltzTraP2 26.3.1", "known_error": "In our tests on 28 metals, its plasma frequencies missed the measured ones by 13% in the median and were mostly too high, most of all in the magnets Fe and FeSn, at 1.7 and 2.6 times the measured."}, "notes": ["BoltzTraP2 interpolated the bands from 2648 irreducible k-points. The sums over the Fermi surface are at 300 K, without spin–orbit coupling. The plasma frequency is Drude's, unscreened. All electrons are taken to have one mean free path λ, which isn't calculated. Correlations that make electrons heavier are left out."], "structure": {"cell": {"a": 3.013, "c": 13.409}, "sites": [["Ti", "2g", 0, 0, 0.336], ["Ti", "2h", "1/3", "2/3", 0.168], ["Au", "1a", 0, 0, 0], ["Zn", "1d", "1/3", "2/3", 0.5], ["N", "2i", "2/3", "1/3", 0.2522]], "relaxed_in": "r²SCAN", "starting_structure": "a calculated one from the Open Quantum Materials Database"}, "values": {"plasma_frequency_eV": 2.69, "rms_fermi_velocity_1e5_m_per_s": 3.15, "resistivity_times_mean_free_path_1e-16_ohm_m2": 22.3, "lowest_plasma_frequency_eV": 1.79, "highest_plasma_frequency_eV": 3.05, "resistivity_times_mean_free_path_along_best_axis_1e-16_ohm_m2": 17.3, "resistivity_times_mean_free_path_along_worst_axis_1e-16_ohm_m2": 53.5}, "ground_state": {"method": "r²SCAN", "program": "dft", "energy_above_hull_meV_per_atom": 42, "magnetic_order": "none"}, "notes_on_the_results": {"notes": ["The plasma frequency is 3.05 eV in the ab plane and 1.79 along c, with a root mean square of 2.69. On their own k-mesh, these sums have 0.37 states per eV and atom at the Fermi level.", "The resistivity times λ is 17.3 × 10⁻¹⁶ Ω m² in the ab plane and 53.5 along c, with a harmonic mean of 22.3."]}, "run_times": {"this_property": ["r²SCAN single point with band energies, 2 runs (8 atoms, 507 k-points): 17 s (bands at 81 k-points) and 24 s (bands at 156 k-points) on 4 vCPUs (AMD EPYC).", "r²SCAN single point with band energies, 8 runs (8 atoms, 507 k-points): from 13 s (bands at 364 k-points) to 21 s (bands at 1,324 k-points) on 16 vCPUs (AMD EPYC), summing to 2.2 min.", "BoltzTraP2, band interpolation and Boltzmann transport, 5 runs (8 atoms, 6 bands): from 3 s (81 irreducible k-points) to 67 s (2,648 irreducible k-points) on 4 vCPUs (AMD EPYC), summing to 92 s.", "Together these used 45 vCPU-minutes."]}}